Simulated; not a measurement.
{"formula": "C16H12CuN4O4", "space_group": "C2/c", "property": "band gap and magnetic moments under pressure", "method": {"name": "r²SCAN+rVV10, from cells of slightly less and more volume with the shape and atoms relaxed, at 0 K", "program": "dft", "known_error": "In our tests of r²SCAN on nine mostly stiff crystals without moments, the gap's dE/d ln V was on average 1.0 eV from the measured one and its dE/dP 7 meV per GPa, though a soft crystal's error per GPa can be many times that, and those tests say nothing of a magnet's slopes."}, "notes": ["Its molecules, chains or layers are only weakly bound to one another, so the modulus, and any slope per GPa, is rough.", "The remaining notes are on the crystal's structure and ground state.", "r²SCAN binds monovalent Cu in oxides too weakly against divalent Cu and the metal, by about 0.1 eV for each Cu atom in our test against measurement. So it makes Cu₂O unstable against CuO and Cu, though the real one is stable.", "Without a U, the gap in r²SCAN+rVV10 of a compound with moments on an open d shell can be several times too narrow.", "r²SCAN+rVV10 can choose the wrong magnetic order, or give one to a crystal that really has none."], "caution": "Some of these results are doubtful; see the notes after them.", "values": {"gap_slope_with_pressure_meV_per_GPa": 16.1, "gap_slope_with_log_volume_eV": -0.18, "least_direct_gap_slope_with_log_volume_eV": -0.18, "log_moment_slope_with_log_volume": null, "hydrostatic_bulk_modulus_GPa": 11.2}, "structure": {"cell": {"a": 15.781, "b": 11.217, "c": 8.209, "beta": 94.31}, "sites": [["Cu", "4e", 0, 0.166, 0.25], ["C", "8f", 0.0406, 0.0247, 0.9629], ["C", "8f", 0.0574, 0.3595, 0.473], ["C", "8f", 0.1133, 0.4401, 0.5537], ["C", "8f", 0.1612, 0.2931, 0.3184], ["C", "8f", 0.1971, 0.4488, 0.5134], ["C", "8f", 0.2004, 0.1491, 0.684], ["C", "8f", 0.2229, 0.3732, 0.392], ["C", "8f", 0.2177, 0.2382, 0.7953], ["O", "8f", 0.0718, 0.0366, 0.3536], ["O", "8f", 0.0697, 0.1215, 0.0173], ["N", "8f", 0.0801, 0.2865, 0.3545], ["N", "8f", 0.1988, 0.2264, 0.2063], ["H", "8f", 0.0077, 0.3512, -0.0049], ["H", "8f", 0.0904, 0.4944, 0.6503], ["H", "8f", 0.1405, 0.1039, 0.663], ["H", "8f", 0.167, 0.1671, 0.1297], ["H", "8f", 0.1763, 0.2805, 0.8765], ["H", "8f", 0.2415, 0.5098, 0.5774]], "relaxed_in": "r²SCAN+rVV10", "starting_structure": "a measured one from the Crystallography Open Database"}, "ground_state": {"method": "r²SCAN+rVV10", "program": "dft", "energy_above_hull_meV_per_atom": 217, "band_gap_eV": 1.21, "magnetic_order": "ferromagnetic", "kind_of_order_is_decided_in_this_method": false}, "notes_on_the_results": {"notes": ["With 2% less and more volume (steps of 0.02 in ln V), and the shape and atoms relaxed, in the same magnetic order, the pressure changes by +0.25 and −0.20 GPa, which is a bulk modulus of 11.2 GPa. Each 1% of volume changes a by 0.28%, b by 0.25% and c by 0.49%, and the angles too.", "The r²SCAN+rVV10 gap changes by +3 meV when squeezed and by −5 meV when stretched, so dE/d ln V is −0.18 eV and dE/dP is 16.1 meV per GPa.", "The gap stays direct, so the least direct gap has nearly the same slope.", "The moments are too weak for a slope, at 0.032 μB per atom. From the squeezed cell to the stretched one, the integral of the spin density's size is 0.032, 0.032 and 0.032 μB per atom.", "A slope of under 1 eV in the volume is within the method's error, so even its sign is unsure.", "The remaining notes are on the crystal's structure and ground state.", "Its volume ends 6% smaller than in the measured structure from which it began. The calculation leaves out thermal and zero-point expansion.", "The magnetic order is undecided, since the lowest states are too close to rank with confidence."]}, "run_times": {"this_property": ["r²SCAN+rVV10 relaxation in a fixed cell, 9 runs (74 atoms, 60 k-points, spin-polarised): from 44 s (2 steps) to 4.6 min (8 steps) on 16 vCPUs (Intel Xeon), summing to 21 min.", "r²SCAN+rVV10 single point with band energies, 3 runs (74 atoms, 60 k-points, bands at 37 k-points, spin-polarised): 64 s to 2.3 min each on 16 vCPUs (Intel Xeon), summing to 4.5 min.", "Together these used 6.8 vCPU-hours."]}}